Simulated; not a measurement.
{"formula": "Zr4SnC3", "space_group": "P6_3/mmc", "property": "electric field gradients and quadrupole couplings", "method": {"name": "r²SCAN", "program": "dft", "known_error": "In our tests on 74 crystals, 83 quadrupole couplings of various elements lay typically 10% from the measured ones, and within 25% four times in five, though small ones can be far off."}, "notes": ["The gradients are for atoms at rest. Vzz is the tensor's principal value of largest size. A coupling is the size of eQVzz/h, for the isotope's tabulated quadrupole moment Q (Stone, IAEA, INDC(NDS)-0833, 2021). A site's number counts its element's sites in the structure's order.", "Spin–orbit coupling is left out, which can move the gradients at and beside Sn. In our tests it moved some heavy elements' by next to nothing, and Bi's in Bi₂Se₃ by over half."], "caution": "Some of these results are doubtful; see the notes after them.", "values": {"sites": {"Zr1": {"Vzz_1e21_V_per_m2": 4.85, "asymmetry": 0.0, "Vzz_axis": "along c", "isotope": "91Zr", "quadrupole_coupling_size_MHz": 20.6, "highest_NQR_line_MHz": 6.19}, "Zr2": {"Vzz_1e21_V_per_m2": 0.32, "asymmetry": 0.0, "Vzz_axis": "along c", "isotope": "91Zr", "quadrupole_coupling_size_MHz": 1.37, "highest_NQR_line_MHz": 0.41}, "Sn": {"Vzz_1e21_V_per_m2": -31.0, "asymmetry": 0.0}, "C1": {"Vzz_1e21_V_per_m2": 0.61, "asymmetry": 0.0}, "C2": {"Vzz_1e21_V_per_m2": 0.47, "asymmetry": 0.0}}}, "structure": {"cell": {"a": 3.367, "c": 25.408}, "sites": [["Zr", "4e", 0, 0, 0.1543], ["Zr", "4f", "1/3", "2/3", 0.0513], ["Sn", "2c", "1/3", "2/3", 0.25], ["C", "2a", 0, 0, 0], ["C", "4f", "1/3", "2/3", 0.6089]], "relaxed_in": "r²SCAN", "starting_structure": "a guess, made by putting other elements into another crystal's structure, and relaxing or resizing it with learned potentials"}, "ground_state": {"method": "r²SCAN", "program": "dft", "energy_above_hull_meV_per_atom": 0, "magnetic_order": "none"}, "notes_on_the_results": {"notes": ["At Sn, C1 and C2, a coarser mesh of k-points may change the gradient by up to a quarter, or by 0.04 × 10²¹ V/m² where it is small."]}, "run_times": {"this_property": ["r²SCAN single point with electric field gradients (16 atoms, 1,083 k-points): 11 s on 16 vCPUs (AMD EPYC).", "r²SCAN single point with electric field gradients (16 atoms, 450 k-points): 21 s on 4 vCPUs (AMD EPYC).", "Together these used 4.3 vCPU-minutes."]}}